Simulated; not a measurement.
{"series": "A molecule breaks one of a surface atom's bonds (the etchant: H₂O; the proton's relay: a group of the surface; the surface: amorphous SiO₂ with 4.1 OH per nm²; the site: 1; the atom's end groups at first: (OH); the kind of bond: one to the solid; the earlier steps' gas: H₂O)", "what_changes": "the number of earlier steps on that atom", "about": "These values are gathered from the members' own records, and the series may have further members that aren't given here. A pair of members is compared in the methods that have both. The methods disagree on it if two put it in opposite orders, each by more than any stated margin, and it's otherwise too close to tell if one is within that margin. Signs are counted likewise. A percentage is null where the mean size is within the margin. Agreement between methods doesn't show that they're right.", "quantities": [{"quantity": "the barrier from the lowest earlier minimum on the surface to the saddle, in eV"}, {"quantity": "the largest rise on the whole way from the reactants to the products, any desorption included, in eV", "methods_and_checks": ["Plane-wave PAW DFT on slabs in VASP 6.6.1, with no zero-point terms. A learned potential proposed the structures, r²SCAN+rVV10 converged them, and any other method is a single point on those. Where 17 saddles from the same search were set against experiments, mostly for small molecules on silicon and metals, r²SCAN+rVV10's energy from the gas was off by 0.38 eV on average (70% of their mean size), and too low in 16. Against seven measured activation energies of eliminations from silanes, halodisilanes and germanes in the gas, r²SCAN+rVV10 with zero-point terms was off by 0.18 eV on average (8%), and missed our mark on the changes between like reactions (0.28 eV off, or about 100% of their mean size). On those molecules ωB97M-V (7%) and CCSD(T) (5%) met our marks. The highest step of one atom's removal didn't predict the measured activation energies of eight whole etches of Si and SiO₂, and missed our mark. Three of those, all by halogens or their atoms, had a stage for which no path to a stable product was found, and the other five were off by 0.8 eV on average (about 80%). These checks, and any counts of repeated searches, are from calculations in our DFT code, another code. The quickest 26 of 28 steps that were searched afresh in both codes had the same sort of outcome, though in one a search found only a part of the path. Their r²SCAN+rVV10 barriers and other energies differed by a mean 0.018 eV (under 2%), and by at most 0.05 eV but for two reaction energies (0.13 and 0.28 eV), whose searches probably found different products. The other 2 weren't compared. RPBE has no dispersion term, so can put a state that dispersion binds, as it does a large adsorbed molecule, far too high. The methods' agreement is therefore also counted without it. A value “on a cluster” is a hybrid's on the slab, corrected to the named method on a cluster that is cut from it, and so isn't independent of that hybrid's."], "agreement": {"margin": 0.03, "all methods but CCSD(T) on a cluster and RPBE and ωB97M-V on a cluster": {"on_each_pair's_order": {"agree": 2, "disagree": 0, "too_close_to_tell": 1}}, "all methods": {"on_each_pair's_order": {"agree": 2, "disagree": 1}}, "HSE06-D3(BJ) against r²SCAN+rVV10": {"on_each_pair's_order": {"agree": 2, "disagree": 0, "too_close_to_tell": 1}, "mean_difference": 0.0667, "mean_absolute_difference_as_percent_of_the_mean_size": 5.2}, "rev-vdW-DF2 against r²SCAN+rVV10": {"on_each_pair's_order": {"agree": 3, "disagree": 0}, "mean_difference": -0.11, "mean_absolute_difference_as_percent_of_the_mean_size": 6.6}, "RPBE against r²SCAN+rVV10": {"on_each_pair's_order": {"agree": 2, "disagree": 1}, "mean_difference": 0.113, "mean_absolute_difference_as_percent_of_the_mean_size": 8.4}, "CCSD(T) on a cluster against r²SCAN+rVV10": {"on_each_pair's_order": {"agree": 1, "disagree": 0}, "mean_difference": 0.25, "mean_absolute_difference_as_percent_of_the_mean_size": 14.9}, "ωB97M-V on a cluster against r²SCAN+rVV10": {"on_each_pair's_order": {"agree": 1, "disagree": 0}, "mean_difference": 0.175, "mean_absolute_difference_as_percent_of_the_mean_size": 10.4}}}, {"quantity": "the saddle's energy from the gas, in eV"}, {"quantity": "the adsorption energy, in eV", "methods_and_checks": ["Plane-wave PAW DFT on slabs in VASP 6.6.1, with no zero-point terms. A learned potential proposed the structures, r²SCAN+rVV10 converged them, and any other method is a single point on those. Where 17 saddles from the same search were set against experiments, mostly for small molecules on silicon and metals, r²SCAN+rVV10's energy from the gas was off by 0.38 eV on average (70% of their mean size), and too low in 16. Against seven measured activation energies of eliminations from silanes, halodisilanes and germanes in the gas, r²SCAN+rVV10 with zero-point terms was off by 0.18 eV on average (8%), and missed our mark on the changes between like reactions (0.28 eV off, or about 100% of their mean size). On those molecules ωB97M-V (7%) and CCSD(T) (5%) met our marks. The highest step of one atom's removal didn't predict the measured activation energies of eight whole etches of Si and SiO₂, and missed our mark. Three of those, all by halogens or their atoms, had a stage for which no path to a stable product was found, and the other five were off by 0.8 eV on average (about 80%). These checks, and any counts of repeated searches, are from calculations in our DFT code, another code. The quickest 26 of 28 steps that were searched afresh in both codes had the same sort of outcome, though in one a search found only a part of the path. Their r²SCAN+rVV10 barriers and other energies differed by a mean 0.018 eV (under 2%), and by at most 0.05 eV but for two reaction energies (0.13 and 0.28 eV), whose searches probably found different products. The other 2 weren't compared. RPBE has no dispersion term, so can put a state that dispersion binds, as it does a large adsorbed molecule, far too high. The methods' agreement is therefore also counted without it. A value “on a cluster” is a hybrid's on the slab, corrected to the named method on a cluster that is cut from it, and so isn't independent of that hybrid's."]}, {"quantity": "the reaction energy, in eV", "methods_and_checks": ["Plane-wave PAW DFT on slabs in VASP 6.6.1, with no zero-point terms. A learned potential proposed the structures, r²SCAN+rVV10 converged them, and any other method is a single point on those. Where 17 saddles from the same search were set against experiments, mostly for small molecules on silicon and metals, r²SCAN+rVV10's energy from the gas was off by 0.38 eV on average (70% of their mean size), and too low in 16. Against seven measured activation energies of eliminations from silanes, halodisilanes and germanes in the gas, r²SCAN+rVV10 with zero-point terms was off by 0.18 eV on average (8%), and missed our mark on the changes between like reactions (0.28 eV off, or about 100% of their mean size). On those molecules ωB97M-V (7%) and CCSD(T) (5%) met our marks. The highest step of one atom's removal didn't predict the measured activation energies of eight whole etches of Si and SiO₂, and missed our mark. Three of those, all by halogens or their atoms, had a stage for which no path to a stable product was found, and the other five were off by 0.8 eV on average (about 80%). These checks, and any counts of repeated searches, are from calculations in our DFT code, another code. The quickest 26 of 28 steps that were searched afresh in both codes had the same sort of outcome, though in one a search found only a part of the path. Their r²SCAN+rVV10 barriers and other energies differed by a mean 0.018 eV (under 2%), and by at most 0.05 eV but for two reaction energies (0.13 and 0.28 eV), whose searches probably found different products. The other 2 weren't compared. RPBE has no dispersion term, so can put a state that dispersion binds, as it does a large adsorbed molecule, far too high. The methods' agreement is therefore also counted without it. A value “on a cluster” is a hybrid's on the slab, corrected to the named method on a cluster that is cut from it, and so isn't independent of that hybrid's."]}]}